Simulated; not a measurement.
{"formula": "CuTaF6", "space_group": "R-3", "property": "band gap's change with temperature", "method": {"name": "the non-adiabatic theory of Allen, Heine and Cardona, with r²SCAN's electrons and harmonic phonons from displaced atoms in a supercell", "program": "VASP 6.6.1, with our DFT code for the Born charges and the electronic permittivity; UPET 0.3.1 for the learned potentials; phonopy 4.13.0 to test the phonons; and our own scripts for the force constants, the longest polar waves and Fröhlich's estimate", "known_error": "In our tests on tetrahedral group IV, III–V and II–VI semiconductors, 12 slopes near 300 K were typically 12% off measurement, mostly too gentle, and 15 zero-point shifts 40% off (most against the values in Miglio et al., arXiv:2011.12765), mostly too large in size, but other crystals may err far more: in LiH the method missed nearly all of the gap's measured fall from 0 to 300 K."}, "notes": ["The phonons were calculated in one supercell, of 64 atoms and with one wave vector for its electrons, and interpolated to a mesh of 16×16×16, with a correction for longer polar waves.", "A broadening of the levels by 20 meV leaves the polar phonons' part of the slope unsure by about 20%, and usually too steep.", "With Ta, spin–orbit coupling can change an edge and its shift.", "Each shift, and each change of the cell, is from the static crystal, whose atoms are at rest. A band edge's shift is positive upward in energy. The edges' wave vectors are the ground state's, and a real or warm crystal may order its valleys otherwise. Excitons, spin–orbit coupling and the phonons' anharmonicity are left out.", "The real gap of some compounds of Cu widens with warming. If this is such a crystal, even the slope's sign may be wrong. After our tests, and with our DFT code, this method gave PbTe +0.03 meV/K in all and −0.08 at a fixed lattice, against a measured +0.3 to +0.5 (quoted in arXiv:1809.02643).", "Fröhlich's binding, αħω, is what the field of the polar phonons alone would give a carrier at its band edge, and is only for comparison. Its mass is the square of the mean of √m over directions and over the edge's bands, a polar phonon's energy from the edge.", "A band edge's k is in the reciprocal vectors of the cell that is given.", "The remaining notes are on the crystal's structure and ground state.", "r²SCAN puts Cu's and Ag's filled d levels too high, so such a compound's gap is typically 1 to 2 eV too narrow, and can close."], "caution": "Some of these results are doubtful; see the notes after them.", "structure": {"cell": {"a": 5.181, "c": 14.445}, "sites": [["Cu", "3a", 0, 0, 0], ["Ta", "3b", 0, 0, 0.5], ["F", "18f", 0.0219, 0.3772, 0.2438]], "relaxed_in": "r²SCAN", "starting_structure": "a calculated one from the Alexandria database"}, "values": {"slope_at_300_K_meV_per_K": null, "zero_point_shift_meV": null, "shift_at_300_K_meV": null}, "ground_state": {"method": "r²SCAN", "program": "our DFT code", "energy_above_hull_meV_per_atom": 55, "band_gap_eV": 1.33, "band_gap_with_spin_orbit_eV": 1.24, "magnetic_order": "none"}, "notes_on_the_results": {"notes": ["No value is given.", "In r²SCAN a phonon branch is imaginary or nearly so between the wave vectors that were calculated.", "Either the crystal is close to a distortion or the interpolation fails, and harmonic averages can't be trusted.", "The run's numbers follow all the same, and may be far off.", "At a fixed lattice, zero-point motion moves the valence edge (at the zone-boundary point k = (0.5, 0, 0.5)) by +233 meV and the conduction edge (at the zone-boundary point k = (0, 0.5, 1)) by −267, and so the gap by −500.", "At 300 K these are +415, −549 and −964 meV.", "For comparison, the long-range field of polar phonons alone would bind a hole by 248 meV (α = 6.6, with ⟨√m⟩² = 6.5 electron masses), and an electron by 218 meV (α = 5.8, with ⟨√m⟩² = 5 electron masses).", "That is Fröhlich's αħω, with ε∞ = 3.9, ε₀ = 7.8 and a mean polar phonon of 38 meV.", "The phonons' mean energy is 32 meV.", "The atoms' root mean square displacements along one axis at 0 and 300 K are, in pm: F 8.0 and 24.2; Cu 5.8 and 20.6; Ta 4.2 and 18.9.", "The crystal distorts, or has imaginary modes at rest or under a slight strain, in the learned potential PET-OMAD, which relaxes the structure in place of DFT.", "The thermal expansion is left out, since in the learned potential PET-MAD, which relaxes the structure in place of DFT, the crystal's phonons, averaged over its pulls and pushes, have an imaginary mode of 19i cm⁻¹.", "It may be unstable, or turn so under a slight strain, but a potential can also invent such a mode.", "Without the expansion there are no totals.", "At a fixed lattice, the gap changes by −2.012 meV/K near 300 K.", "None of these shifts is settled.", "Halving that mesh moves the shifts at 0 and 300 K by 4 and 48 meV, and the slope by 0.15 meV/K.", "A hole couples so strongly that it may well trap itself, which this theory leaves out.", "An electron couples so strongly that it may well trap itself, which this theory leaves out.", "Some phonons come out imaginary or next to zero from the interpolation, and the imaginary ones are left out.", "F, Cu and Ta move so far that anharmonicity, which is left out, probably matters at 300 K.", "A second run, in a wider supercell, could outlast the 20 hours that a run is given here.", "In VASP's runs for the vibrations, the gap between the wave vectors of the ground state's edges is 1.26 eV before any shift."]}, "run_times": {"this_property": ["Our DFT code, r²SCAN single point (8 atoms, 6×6×6 k-mesh): 10 s on 4 vCPUs (Intel Xeon).", "Our DFT code, r²SCAN DFPT permittivity and Born charges with their ground state (8 atoms, 6×6×6 k-mesh, further k-points of its own for the field's response): 13 s on 16 vCPUs (AMD EPYC).", "The learned potential PET-OMAD, relaxation, and quasi-harmonic phonons in supercells (8-atom unit cell): 93 s on 4 vCPUs (AMD EPYC).", "The learned potential PET-MAD, relaxation, and quasi-harmonic phonons in supercells (8-atom unit cell): 3.4 min on 4 vCPUs (AMD EPYC).", "Our DFT code, r²SCAN single point with band energies, 4 runs (8 atoms, 98 k-points): from 7 s (bands at 31 k-points) to 10 s (bands at 45 k-points) on 4 vCPUs (Intel Xeon), summing to 33 s."]}}